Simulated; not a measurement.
{"formula": "FeGeF6", "space_group": "P-1", "property": "refractive index and optical absorption", "method": {"name": "r²SCAN+U by independent particles, moved to HSE06's gap, without excitons, local fields, phonons or spin–orbit coupling", "program": "dft", "known_error": "We have no test on magnets, and in our tests on 54 other crystals with direct gaps over 1.2 eV, it missed the refractive index measured below the gap by 3% on average."}, "notes": ["In a magnet one shift for all transitions is crude, and those within an ion's own shell, which colour many such crystals, are missing.", "The onsets share the error of HSE06's gap. In our tests on 44 magnetic insulators of 3d metals, HSE06 missed the measured gap, mostly an edge of absorption, by 0.7 eV on average, and was usually too wide.", "The remaining notes are on the crystal's structure and ground state.", "In our tests on five chlorides and bromides, the gap in r²SCAN with a U was up to 1.5 eV too narrow. We have tested no fluoride, whose gap may be several eV too narrow.", "r²SCAN+U can choose the wrong magnetic order, or give one to a crystal that really has none.", "With a U, an order of the d orbitals can distort a crystal far more than it really does."], "caution": "Some of these results are doubtful; see the notes after them.", "structure": {"cell": {"a": 4.933, "b": 5.004, "c": 5.334, "alpha": 63.06, "beta": 62.73, "gamma": 60.84}, "sites": [["Fe", "1a", 0, 0, 0], ["Ge", "1h", 0.5, 0.5, 0.5], ["F", "2i", 0.1412, 0.3972, 0.7351], ["F", "2i", 0.2658, 0.8509, 0.2712], ["F", "2i", 0.4033, 0.7312, 0.7262]], "relaxed_in": "r²SCAN+U (U = 2.5 eV on Fe)", "starting_structure": "a calculated one, made by putting other elements into a structure from the Materials Project or the Crystallography Open Database and relaxing it with the learned potential PET-OMat"}, "values": {"refractive_index_at_long_wavelengths": 1.48, "electronic_permittivity": 2.2, "refractive_index_at_589_nm": 1.49, "birefringence_at_long_wavelengths": 0.006, "birefringence_at_589_nm": 0.006, "abbe_number": 71, "onset_of_direct_absorption_at_1_per_μm_eV": 5.29, "onset_above_band_gap_eV": 1.72, "onset_of_direct_absorption_at_10_per_μm_eV": 7.74, "direct_absorption_at_589_nm_per_μm": 0, "efficiency_of_an_ideal_solar_cell_0.5_μm_thick_by_direct_absorption_percent": 0.0}, "ground_state": {"method": "r²SCAN+U", "program": "dft", "energy_above_hull_meV_per_atom": 0, "magnetic_order": "antiferromagnetic"}, "notes_on_the_results": {"notes": ["Every transition is moved up by 0.68 eV, which makes the least direct gap 3.56 eV, as in HSE06. That is also its band gap.", "The transition across r²SCAN+U's least direct gap is forbidden or nearly so: its Kane energy 2|p|²/m is under 0.01 eV. No transition at that point up to 3.0 eV higher has a mean Kane energy of 1 eV.", "Direct absorption that is under 1 per μm, but can still matter in a thick piece, begins at the least direct gap of 3.56 eV.", "Some polarisation reaches 1 per μm at 4.20 eV, but from 4.27 to 5.19 eV none does, and only at 6.47 eV do they all. The first polarisation lies at 50° from a and the last at 26° from a, 74° apart. In between, the strongest absorption falls back to 0.16 per μm, at 4.46 eV.", "Up to 11 eV, the mean ε₂, smoothed, has a peak of 1.2 at 9.1 eV.", "A weaker band lies below the main absorption, and the onset at 1 per μm may be either's.", "The remaining notes are on the crystal's structure and ground state.", "The crystal's relaxation began in space group R-3 with 8 atoms in the primitive cell, and didn't keep that symmetry."]}, "run_times": {"this_property": ["HSE06 single point with band energies (16 atoms, 40 k-points, bands at 4 k-points, spin-polarised): 61 s on 16 vCPUs (AMD EPYC).", "r²SCAN+U single point with independent-particle optics, 2 runs (16 atoms, 224 k-points, spin-polarised): 46 s (1 k-point for the optics, 35 empty bands) and 28 min (55 empty bands) on 16 vCPUs.", "Together these used 8.0 vCPU-hours."]}}